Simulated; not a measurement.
{"formula": "Sr4Mg3Ag", "space_group": "P4/mmm", "property": "optical response and colour of a metal", "method": {"name": "r²SCAN", "program": "dft", "known_error": "In our tests on 21 metals, its reflectance near 633 nm missed the measured one by 4 percentage points in the median, but by 19 to 28 in copper, TiN and AuAl₂, and in an earlier test by 38 in VN."}, "notes": ["The spectrum is that of independent particles, without local fields or spin–orbit coupling. The free electrons' damping isn't calculated, but taken as 0.1 eV. The transitions between bands are smeared by 0.1 eV, and their lifetimes, which would smooth peaks and dips, are left out.", "A reflectance is a flat surface's at normal incidence, and the colour is that of its mirror reflection in daylight. They and ε are means over polarisations. The film is free-standing and has that mean ε, and the sunlight is AM1.5G. The sphere is far smaller than the wavelength, and a value for a range is a mean over photon energy. The dip is the lowest clear local minimum from 390 to 750 nm, and its place is only rough.", "The lowest plasmon is taken as the first energy at which ε₁ rises through zero with an ε₂ under 2, or under 5 if that zero is sharp. The strongest peak of energy loss can lie far higher. Over 8 eV ε₁ often grazes zero, so the plasmon can be many eV wide, and another zero could have counted. Its energy hasn't been tested against measurement."], "structure": {"cell": {"a": 4.068, "c": 16.862}, "sites": [["Sr", "2g", 0, 0, 0.1295], ["Sr", "2g", 0, 0, 0.3889], ["Mg", "1c", 0.5, 0.5, 0], ["Mg", "2h", 0.5, 0.5, 0.2575], ["Ag", "1d", 0.5, 0.5, 0.5]], "relaxed_in": "r²SCAN", "starting_structure": "a calculated one from the Alexandria database"}, "values": {"unscreened_plasma_energy_of_free_electrons_eV": 4.28, "least_unscreened_plasma_energy_over_polarisations_eV": 4.02, "polarisation_of_plasmon_and_onset": "none, as they are those of the mean ε", "lowest_plasmon_eV": 8.63, "interband_onset_eV": null, "reflectance_percent": {"450 nm": 60, "550 nm": 54, "633 nm": 45, "650 nm": 44}, "permittivity_at_633_nm": {"ε1": -1.1, "ε2": 10}, "dip_in_reflectance": {"wavelength_nm": 670, "reflectance_percent": 43}, "interband_ε2": {"0.5 eV": 69, "0.75 eV": 21, "1 eV": 10, "1.25 eV": 6.3, "1.5 eV": 5.3, "2 eV": 11, "3 eV": 5.2, "5 eV": 1.9}, "plasmonic_quality_−ε1/ε2_at_633_nm": 0.1, "colour_CIELAB": {"L*": 78, "a*": -6, "b*": -6, "C*": 8}, "sunlight_absorbed_by_an_opaque_piece_percent": 35, "daylight_through_a_10_nm_film_percent": 36, "width_of_hyperbolic_range_eV": 0.0, "absorption_of_a_small_sphere_in_water_um2_per_um3": {"400 to 700 nm": 33, "700 to 1350 nm": 12}, "mean_interband_ε2_from_800_to_2500_nm": 16}, "ground_state": {"method": "r²SCAN", "program": "dft", "energy_above_hull_meV_per_atom": 56, "magnetic_order": "none"}, "notes_on_the_results": {"notes": ["The free electrons' plasma energy is 4.28 eV (4.4 across c and 4.0 along c). With the transitions between bands, the lowest plasmon lies at 8.63 eV, where the mean ε₁ rises through zero and ε₂, with the free electrons' part, is 0.57.", "Up to 8 eV, the mean ε₂ of the transitions between bands has a local peak of 12 at 2.2 eV. It is already over 1 at 0.3 eV, the lowest energy that is looked at, so no onset is given. A clear window, in which it stays under 1 just above the plasmon, is looked for only where the plasmon lies under 5 eV.", "Between 0.5 and 5 eV, a small sphere of it in water absorbs with its most prominent peak at 4.44 eV, where its cross-section for each volume is 153 μm² per μm³ and ε is −2.3 + 2.2i for the polarisation that absorbs most. The sphere's plasmon needs ε₁ near −3.5 and a small ε₂."]}, "run_times": {"this_property": ["r²SCAN single point with independent-particle optics (8 atoms, 256 k-points, 128-point k-mesh for the optics, 142 bands, k·p interpolation between the k-points): 98 s on 4 vCPUs (AMD EPYC)."]}}